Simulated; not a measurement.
{"formula": "SrLa2O4", "space_group": "Cmcm", "property": "refractive index and optical absorption", "method": {"name": "r²SCAN by independent particles, moved to HSE06's gap, without excitons, local fields, phonons or spin–orbit coupling", "program": "dft", "known_error": "In our tests on 54 crystals with direct gaps over 1.2 eV, it missed the refractive index measured below the gap by 3% on average, while Abbe numbers were about a quarter too high, and absorption near the edge was often only half the measured."}, "notes": ["r²SCAN misplaces the f levels of La, so the transitions from or to them are unreliable.", "Coordinates of k are in the reciprocal axes of the conventional cell.", "The remaining notes are on the crystal's structure and ground state.", "The gap in r²SCAN is typically 20 to 30% too narrow, by our tests."], "caution": "The crystal's structure or ground state is in some doubt; see the notes after the results.", "structure": {"cell": {"a": 3.558, "b": 11.897, "c": 11.508}, "sites": [["Sr", "4c", 0, 0.113, 0.25], ["La", "8f", 0, 0.3682, 0.075], ["O", "4a", 0, 0, 0], ["O", "4c", 0, 0.4705, 0.25], ["O", "8f", 0, 0.2667, 0.6112]], "relaxed_in": "r²SCAN", "starting_structure": "a calculated one from the Materials Project"}, "values": {"refractive_index_at_long_wavelengths": 1.95, "electronic_permittivity": 3.8, "refractive_index_at_589_nm": 1.99, "refractive_index_at_589_nm_by_polarisation": {"along a": 2.01, "along b": 2.0, "along c": 1.95}, "birefringence_at_long_wavelengths": 0.053, "birefringence_at_589_nm": 0.058, "abbe_number": 36, "onset_of_direct_absorption_at_1_per_μm_eV": 4.6, "onset_above_band_gap_eV": 0.55, "onset_of_direct_absorption_at_10_per_μm_eV": 5.79, "direct_absorption_at_589_nm_per_μm": 0, "efficiency_of_an_ideal_solar_cell_0.5_μm_thick_by_direct_absorption_percent": 0.0}, "ground_state": {"method": "r²SCAN", "program": "dft", "energy_above_hull_meV_per_atom": 78, "magnetic_order": "none"}, "notes_on_the_results": {"notes": ["Every transition is moved up by 0.93 eV, which makes the least direct gap 4.09 eV, as in HSE06. The band gap in HSE06 is 4.05 eV, and without phonons nothing is absorbed between the two.", "The transition across r²SCAN's least direct gap, at the zone-boundary point k = (0, 1, 0), is forbidden or nearly so: its Kane energy 2|p|²/m is under 0.01 eV. The first transition at that point whose mean Kane energy is 1 eV or more lies 1.15 eV higher.", "Direct absorption that is under 1 per μm, but can still matter in a thick piece, begins at the least direct gap of 4.09 eV.", "Some polarisation reaches 1 per μm at 4.55 eV, and at 4.75 eV all of them do, a spread of 0.19 eV. By axis, it is first reached at 4.55 eV along a, 4.64 eV along b and 4.75 eV along c.", "Up to 11 eV, the mean ε₂, smoothed, has peaks of 5.1 at 7.6 eV and 5.2 at 9.7 eV.", "The onsets share the error of HSE06's gap. In our tests on crystals other than halides to which it gave 4 to 6 eV, HSE06 missed 14 measured band gaps by 0.4 eV on average, nearly always too narrow, and 28 edges of absorption by as much, either way.", "The remaining notes are on the crystal's structure and ground state.", "Another structure of this formula, one from the Materials Project in space group Pnma, lies 35 meV per atom below the crystal."]}, "run_times": {"this_property": ["HSE06 single point with band energies (14 atoms, 24 k-points, bands at 4 k-points): 21 s on 16 vCPUs (AMD EPYC).", "r²SCAN single point with independent-particle optics, 2 runs (14 atoms, 80 k-points): 24 s (1 k-point for the optics, 83 empty bands) and 6.0 min (108 empty bands) on 4 vCPUs (AMD EPYC).", "Together these used 31 vCPU-minutes."]}}